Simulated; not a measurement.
{"formula": "ScMgZn6", "space_group": "Amm2", "property": "relaxed structure and formation energy", "method": {"name": "r²SCAN", "program": "dft", "known_error": "On alloys and other crystals with few anions or none in our tests, it missed measured formation enthalpies by 0.05 eV per atom and volumes by 1.5% on average. Its competing phases and elements may have used any of our builds. Put on one zero, their energies agreed within 0.13 meV per atom in nine of ten, but about one magnetic run in fifty ended in another state."}, "notes": ["A learned potential took the relaxation's first steps, and DFT finished it. No distortion of lower symmetry was looked for, except any that an order of spins or orbitals brings, so the crystal may be unstable against one.", "The hull is built from a list of measured and predicted phases of these elements, in the same method. Most of those were relaxed by a learned potential and then loosely by DFT, which in a few left the potential's cell as it was.", "In our tests the cohesive energies of 22 transition metals missed by 0.4 eV per atom on average, and a compound carries its elements' errors in proportion.", "The states at the Fermi level are averaged over about 0.1 eV.", "A label such as Zn1 counts that element's sites, in the structure's order.", "The formation energy is relative to hcp Sc (ferromagnetic in r²SCAN, unlike the real metal; the moments lower that metal by about 40 meV per Sc atom), hcp Mg and hcp Zn.", "Our list of phases has no other structure of this formula, so none was compared."], "structure": {"cell": {"a": 4.254, "b": 6.412, "c": 9.379}, "sites": [["Sc", "2a", 0, 0, 0], ["Mg", "2b", 0.5, 0, 0.2582], ["Zn", "2a", 0, 0, 0.4517], ["Zn", "2b", 0.5, 0, 0.8079], ["Zn", "4d", 0, 0.2017, 0.72], ["Zn", "4e", 0.5, 0.2064, 0.5343]], "relaxed_in": "r²SCAN", "before_relaxation": {"source": "a calculated one from the Alexandria database", "space_group": "Amm2", "cell": {"a": 4.332, "b": 6.46, "c": 9.475}, "sites": [["Sc", "2a", 0, 0, 0], ["Mg", "2b", 0.5, 0, 0.2584], ["Zn", "2a", 0, 0, 0.4519], ["Zn", "2b", 0.5, 0, 0.8084], ["Zn", "4d", 0, 0.2049, 0.7218], ["Zn", "4e", 0.5, 0.2094, 0.5339]]}}, "values": {"formation_energy_eV_per_atom": -0.198, "energy_above_hull_meV_per_atom": 59, "cohesive_energy_eV_per_atom": 2.02, "band_gap_eV": 0.0, "states_at_fermi_level_per_eV_per_atom": 0.38, "unenhanced_sommerfeld_coefficient_mJ_per_K2_per_mol_of_atoms": 0.89, "density_g_per_cm3": 5.99, "volume_Å3_per_atom": 15.99, "magnetic_order": "none", "dimensions_of_bonding": 3, "is_polar": true, "nearest_neighbours_Å": {"Zn–Zn": 2.59, "Sc–Zn": 2.79, "Mg–Zn": 2.8}, "neighbours": {"Sc": "12 Zn at 2.79 to 3.24 Å and 2 Mg at 3.22 Å", "Mg": "12 Zn at 2.80 to 3.24 Å and 2 Sc at 3.22 Å", "Zn1": "8 Zn (4 at 2.62, 2 at 2.83 and 2 at 2.89 Å), 2 Mg at 2.80 Å and 2 Sc at 3.24 Å [distorted anticuboctahedron]", "Zn2": "8 Zn (4 at 2.62, 2 at 2.84 and 2 at 2.89 Å), 2 Sc at 2.79 Å and 2 Mg at 3.24 Å [distorted anticuboctahedron]", "Zn3": "7 Zn at 2.59 to 2.89 Å, 2 Sc at 2.81 and 2.93 Å and 2 Mg at 2.88 Å", "Zn4": "7 Zn at 2.62 to 2.89 Å, 2 Mg at 2.82 and 2.91 Å and 2 Sc at 2.86 Å"}, "lowest_mixture_of_other_formulas": [{"formula": "MgZn2", "space_group": "P6_3/mmc", "share_of_atoms": 0.375, "formation_energy_eV_per_atom": -0.165, "structure_is_from": "the Materials Project"}, {"formula": "ScZn3", "space_group": "Pnma", "share_of_atoms": 0.312, "formation_energy_eV_per_atom": -0.359, "structure_is_by_analogy": true}, {"formula": "Sc3Zn17", "space_group": "Im-3", "share_of_atoms": 0.312, "formation_energy_eV_per_atom": -0.263, "structure_is_from": "the Materials Project"}], "energy_above_that_mixture_meV_per_atom": 59}, "notes_on_the_results": {"notes": ["No lower state came from starting with parallel or opposed spins."]}, "run_times": {"relaxation_and_ground_state": ["The learned potential PET-MAD, first guess at the structure, which DFT may not use (8 atoms): 14 s on 4 vCPUs (AMD EPYC).", "r²SCAN single point, 8 runs (8 atoms): from 9 s (252 k-points, light settings) to 26 s (672 k-points) on 4 vCPUs (AMD EPYC), summing to 2.0 min.", "r²SCAN single point, 5 runs (16 atoms, spin-polarised, light settings): from 9 s to 13 s (both of those: 126 k-points) on 16 vCPUs (AMD EPYC), summing to 58 s.", "r²SCAN relaxation (8 atoms, 288 k-points, 5 steps): 10 s on 16 vCPUs (AMD EPYC).", "r²SCAN single point with band energies (8 atoms, 336 k-points, bands at 275 k-points): 14 s on 16 vCPUs (AMD EPYC).", "Together these used 31 vCPU-minutes."]}}